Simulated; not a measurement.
{"material": "amorphous SiO₂/largely crystalline HfO₂ with an oxide layer of 50% Li and 50% Ta", "family": "dipole layers between amorphous silica and largely crystalline hafnia", "design": {"dopant": "Li", "codopant": "Ta", "share": 50}, "added_cations_1e14_per_cm2": {"Li": 3.63, "Ta": 3.63}, "method": "Learned potentials made this structure. NEP89 quenched the two films, and PET-MAD relaxed them, and then, with every mass set to 25 u, melted the middle of the stack at 5000 K, held it at 3200 K for 4.5 ps, cooled it to 1400 K in 9 ps and then to 100 K, and relaxed it. r²SCAN at 500 eV (PAW, Γ point, dipole correction) then relaxed it for up to 12 steps, towards 0.12 eV/Å. Atoms tagged 0 stayed where the potentials put them, and those tagged 2 moved as one body. The undoped stacks' and crystalline oxides' values were calculated beforehand in the DFT code, with the same PAW files. A threshold shift is the vacuum step of a blank, which is the same stack with a layer of HfO₂, less this stack's.", "check_against_measurements": "This method missed its check: for six elements, differences between mean shifts were 0.32 V off, where 0.25 was allowed and predicting no change gives 0.44. That supports a large change's direction, and not its size. The other quantities are unchecked. No measured shift was compared for Li.", "limits": "There is no silicon channel, gate metal or fixed charge, and the layer was put at the interface by hand. The potentials have no explicit long-range electrostatics. PET-MAD's energies favour large dipoles more than r²SCAN's do, so it probably exaggerates differences between layers. The slab's free faces can set its gap. The melt's height is fixed by an assumed volume for each oxide, which the added thickness mostly repeats.", "note": "This is one small glass. Its step scatters from glass to glass by 0.6 to 1.2 V, depending on the layer, so only the mean of many is a prediction. A state's shares are as the DFT code divides it among the atoms, and another division would give other shares.", "zero_of_the_shifts": "The blank only adds HfO₂ to HfO₂, which should shift nothing, yet its vacuum step lies 0.26 ± 0.05 V from that of the stack with no layer, for an unknown cause. So the zero of these shifts is unsure by about that much, and those from the blank were mostly more negative than the measured ones.", "threshold_shift_of_all_cells_V": {"mean": -0.584, "standard_error": 0.069, "cells": 128, "mean_from_the_stack_with_no_layer": -0.319}, "r2SCAN": {"vacuum_step_hafnia_less_silica_eV": -2.112, "slab_gap_eV": 2.642, "highest_filled_state_shares": {"Si": 0.05, "O": 0.93, "Hf": 0.0, "Li": 0.02, "Ta": 0.0}, "lowest_empty_state_shares": {"Si": 0.0, "O": 0.37, "Hf": 0.14, "Li": 0.0, "Ta": 0.49}, "threshold_shift_V": 0.572, "largest_force_left_eV_per_angstrom": 0.209, "dopants": {"Li": {"effective_coordination_number": 3.07, "oxygen_bond_angstrom": 1.931, "share_of_its_oxygens_on_Si": 0.62, "share_of_its_oxygens_on_Hf": 0.46}, "Ta": {"effective_coordination_number": 4.94, "oxygen_bond_angstrom": 1.941, "share_of_its_oxygens_on_Si": 0.33, "share_of_its_oxygens_on_Hf": 0.67}}, "Si_O_Si_bridges": 40, "oxygens_on_one_Si": 16, "O_O_bonds": 0}, "structure_from_the_learned_potentials": {"cell_angstrom": [10.5, 10.5, 29.0], "elements": "Si O Si O O O O Si Si Si O Si Si O O O O O Si O O O Si Si O O Si O O Si Si O Si O O O O O Si O O Si O O O O O Si Si O O O O Si Si O O O O O O Si Si O O O O Si O Si O O O Hf Hf O Hf Hf O Hf Hf O O O O O O O O O Hf Hf Hf O O O O O O O Hf Hf Hf Hf O O O O Hf O O O Hf O O Hf O O O O O Hf O O O O O Hf O O O O Hf O Hf Hf Hf Hf O O O O O Hf Li Ta O Li O O Li Li O O O O O Ta O O O O Ta Ta", "tags": "11111001000011011001110101010110000100111000010100101100000111001011101122211121121121111122211112121112121211111212221211212212111211111211122111111111111111111111", "positions_angstrom": [[6.566, 6.73, 9.863], [1.818, 8.333, 14.175], [2.393, 5.937, 11.779], [2.428, 2.88, 14.928], [7.18, 0.393, 9.856], [4.228, 0.771, 6.099], [3.615, 0.023, 8.454], [0.263, 5.218, 9.726], [8.544, 1.323, 6.215], [1.654, 8.799, 6.719], [7.317, 7.693, 6.196], [6.32, 3.353, 6.251], [8.025, 4.321, 10.895], [7.248, 3.145, 10.113], [10.498, 6.438, 8.64], [5.188, 9.968, 11.32], [9.32, 4.581, 9.978], [3.289, 8.769, 6.55], [4.272, 9.977, 7.069], [7.062, 8.071, 10.652], [0.042, 1.938, 11.73], [7.012, 5.58, 10.914], [1.027, 1.058, 5.931], [5.879, 3.026, 9.263], [3.034, 5.487, 8.116], [5.034, 1.875, 10.028], [7.544, 6.204, 6.839], [0.776, 9.947, 12.294], [8.376, 9.32, 8.079], [1.72, 4.264, 14.364], [6.515, 6.429, 14.485], [3.107, 3.1, 7.225], [0.102, 6.146, 7.061], [7.594, 2.522, 5.667], [7.888, 10.376, 5.799], [8.598, 4.017, 12.361], [9.104, 5.886, 6.532], [1.35, 9.315, 8.261], [3.266, 1.45, 15.11], [9.77, 0.014, 10.018], [0.843, 5.634, 11.184], [2.081, 4.222, 7.761], [1.308, 1.248, 7.536], [0.946, 4.78, 6.753], [2.177, 1.953, 5.152], [2.496, 5.042, 13.173], [8.712, 1.345, 7.86], [5.981, 0.856, 10.859], [7.343, 9.203, 6.799], [6.665, 4.953, 6.259], [6.805, 3.548, 17.001], [1.139, 9.95, 5.672], [6.484, 1.483, 12.247], [4.045, 5.534, 9.403], [8.544, 0.18, 8.984], [5.803, 9.532, 7.191], [6.145, 2.661, 7.73], [0.892, 7.412, 6.411], [7.179, 6.339, 8.418], [7.939, 5.705, 14.421], [1.204, 4.002, 9.122], [0.384, 0.566, 11.116], [2.012, 0.276, 8.648], [4.918, 3.121, 5.414], [3.316, 5.075, 10.744], [10.025, 1.533, 5.57], [1.787, 0.576, 10.196], [1.283, 9.81, 13.825], [5.152, 4.419, 9.138], [3.613, 2.255, 5.925], [4.946, 6.884, 9.608], [2.486, 0.416, 14.12], [1.934, 9.623, 21.999], [8.94, 7.951, 23.129], [0.201, 5.515, 21.521], [1.982, 1.601, 19.04], [8.91, 2.539, 20.939], [6.94, 1.141, 14.129], [8.95, 4.525, 22.026], [2.2, 7.412, 15.834], [5.406, 7.568, 19.262], [7.191, 6.706, 23.257], [5.445, 1.28, 18.904], [7.172, 1.226, 20.784], [5.438, 1.559, 22.703], [0.121, 7.472, 16.387], [3.416, 0.757, 16.595], [6.864, 7.661, 15.6], [0.262, 3.838, 13.817], [4.807, 1.876, 14.72], [3.681, 0.224, 22.536], [7.182, 0.223, 22.548], [5.438, 7.96, 23.122], [3.635, 6.396, 19.719], [3.689, 3.748, 20.129], [9.547, 4.464, 15.944], [6.8, 0.261, 16.286], [3.693, 9.146, 23.839], [0.203, 1.166, 17.047], [8.941, 1.555, 22.719], [7.225, 0.124, 18.389], [3.43, 4.801, 18.295], [0.079, 9.511, 16.952], [3.701, 5.518, 21.519], [8.693, 6.388, 17.708], [1.94, 1.559, 22.701], [0.187, 6.235, 19.512], [1.929, 7.052, 21.322], [7.532, 4.76, 18.289], [3.727, 1.216, 20.751], [8.858, 1.539, 18.959], [3.575, 9.005, 19.489], [1.97, 2.571, 20.979], [5.451, 4.532, 22.016], [8.837, 1.903, 14.526], [0.18, 0.221, 22.546], [5.431, 7.052, 21.317], [3.69, 6.704, 23.26], [5.35, 5.861, 18.06], [0.186, 9.141, 23.848], [4.036, 3.505, 17.059], [5.41, 3.668, 15.649], [7.18, 9.144, 23.848], [2.163, 6.378, 17.76], [1.95, 4.529, 22.018], [0.191, 6.7, 23.266], [7.16, 3.724, 20.157], [7.206, 5.516, 21.519], [0.232, 3.553, 20.478], [7.175, 8.908, 19.61], [6.885, 3.223, 14.323], [5.439, 9.624, 21.987], [3.654, 0.37, 18.551], [0.169, 8.828, 19.174], [0.133, 5.416, 17.366], [8.897, 7.771, 19.256], [5.474, 2.441, 20.793], [1.937, 7.955, 23.128], [5.601, 9.834, 14.118], [7.196, 6.334, 19.674], [0.168, 1.229, 20.759], [8.943, 7.048, 21.321], [8.934, 9.619, 22.002], [1.907, 7.787, 19.271], [0.058, 3.65, 11.948], [0.18, 2.303, 18.483], [5.479, 9.264, 17.847], [0.035, 1.471, 15.042], [2.822, 7.431, 11.777], [1.997, 8.962, 17.352], [3.254, 9.037, 11.165], [8.772, 6.966, 15.802], [5.294, 5.518, 14.963], [1.649, 5.377, 15.571], [1.373, 3.869, 18.0], [6.098, 7.256, 13.158], [9.394, 3.929, 18.389], [8.806, 3.826, 14.305], [7.846, 9.82, 13.005], [8.692, 9.309, 17.663], [4.116, 8.07, 15.839], [0.152, 10.073, 14.986], [6.488, 8.881, 12.29], [5.662, 9.094, 15.862]]}, "structure_after_r2SCAN": {"cell_angstrom": [10.5, 10.5, 29.0], "elements": "Si O Si O O O O Si Si Si O Si Si O O O O O Si O O O Si Si O O Si O O Si Si O Si O O O O O Si O O Si O O O O O Si Si O O O O Si Si O O O O O O Si Si O O O O Si O Si O O O Hf Hf O Hf Hf O Hf Hf O O O O O O O O O Hf Hf Hf O O O O O O O Hf Hf Hf Hf O O O O Hf O O O Hf O O Hf O O O O O Hf O O O O O Hf O O O O Hf O Hf Hf Hf Hf O O O O O Hf Li Ta O Li O O Li Li O O O O O Ta O O O O Ta Ta", "tags": "11111001000011011001110101010110000100111000010100101100000111001011101122211121121121111122211112121112121211111212221211212212111211111211122111111111111111111111", "positions_angstrom": [[6.545, 6.754, 9.851], [1.544, 8.428, 14.169], [2.189, 5.939, 11.757], [2.426, 3.052, 14.911], [7.155, 0.379, 9.838], [4.228, 0.771, 6.099], [3.615, 0.023, 8.454], [0.179, 5.162, 9.671], [8.544, 1.323, 6.215], [1.654, 8.799, 6.719], [7.317, 7.693, 6.196], [6.32, 3.353, 6.251], [7.97, 4.321, 10.834], [7.157, 3.123, 10.148], [10.498, 6.438, 8.64], [5.045, 9.953, 11.167], [9.227, 4.521, 9.858], [3.289, 8.769, 6.55], [4.272, 9.977, 7.069], [7.026, 8.094, 10.65], [0.042, 1.971, 11.747], [6.994, 5.599, 10.9], [1.027, 1.058, 5.931], [5.82, 3.027, 9.246], [3.034, 5.487, 8.116], [4.953, 1.856, 9.936], [7.544, 6.204, 6.839], [0.65, 9.929, 12.209], [8.376, 9.32, 8.079], [1.454, 4.276, 14.365], [6.018, 6.46, 14.294], [3.107, 3.1, 7.225], [0.102, 6.146, 7.061], [7.594, 2.522, 5.667], [7.888, 10.376, 5.799], [8.561, 4.042, 12.316], [9.104, 5.886, 6.532], [1.35, 9.315, 8.261], [2.991, 1.492, 15.055], [9.756, 0.048, 10.007], [0.673, 5.567, 11.152], [2.081, 4.222, 7.761], [1.308, 1.248, 7.536], [0.946, 4.78, 6.753], [2.177, 1.953, 5.152], [2.166, 4.979, 13.104], [8.712, 1.345, 7.86], [5.882, 0.82, 10.75], [7.343, 9.203, 6.799], [6.665, 4.953, 6.259], [6.503, 3.854, 16.614], [1.139, 9.95, 5.672], [6.306, 1.424, 12.175], [4.004, 5.557, 9.428], [8.544, 0.18, 8.984], [5.803, 9.532, 7.191], [6.145, 2.661, 7.73], [0.892, 7.412, 6.411], [7.179, 6.339, 8.418], [7.419, 5.707, 14.166], [1.179, 3.982, 9.103], [0.349, 0.614, 11.083], [2.012, 0.276, 8.648], [4.918, 3.121, 5.414], [3.221, 5.159, 10.762], [10.025, 1.533, 5.57], [1.773, 0.561, 10.204], [0.98, 9.873, 13.786], [5.088, 4.414, 9.194], [3.613, 2.255, 5.925], [4.926, 6.89, 9.613], [2.093, 0.572, 14.078], [1.471, 9.533, 21.897], [8.477, 7.861, 23.028], [-0.262, 5.425, 21.419], [1.477, 1.598, 18.905], [8.475, 2.445, 20.833], [6.607, 1.144, 14.081], [8.486, 4.435, 21.925], [1.857, 7.478, 15.808], [4.957, 7.567, 19.186], [6.728, 6.616, 23.156], [4.963, 1.258, 18.826], [6.731, 1.137, 20.656], [4.975, 1.469, 22.602], [-0.234, 7.584, 16.309], [3.063, 0.812, 16.526], [6.414, 7.636, 15.45], [0.031, 3.614, 14.016], [4.551, 1.792, 14.659], [3.218, 0.134, 22.435], [6.719, 0.133, 22.446], [4.974, 7.87, 23.021], [3.185, 6.311, 19.636], [3.224, 3.677, 20.012], [9.185, 4.861, 15.681], [6.435, 0.252, 16.232], [3.23, 9.056, 23.738], [-0.235, 1.258, 16.855], [8.478, 1.465, 22.618], [6.757, 0.089, 18.346], [2.99, 4.777, 18.184], [-0.336, 9.602, 16.833], [3.238, 5.428, 21.418], [8.26, 6.47, 17.621], [1.476, 1.469, 22.6], [-0.257, 6.177, 19.423], [1.466, 6.962, 21.221], [7.069, 4.837, 18.143], [3.23, 1.128, 20.64], [8.49, 1.614, 18.866], [3.177, 8.937, 19.45], [1.479, 2.467, 20.865], [4.988, 4.442, 21.915], [8.429, 2.001, 14.576], [-0.283, 0.131, 22.445], [4.968, 6.962, 21.215], [3.227, 6.614, 23.158], [4.941, 5.956, 17.958], [-0.277, 9.051, 23.746], [3.878, 3.559, 17.062], [4.965, 3.73, 15.403], [6.717, 9.054, 23.746], [1.74, 6.471, 17.702], [1.487, 4.439, 21.916], [-0.272, 6.61, 23.164], [6.71, 3.673, 19.99], [6.742, 5.426, 21.417], [-0.243, 3.493, 20.273], [6.726, 8.885, 19.562], [6.487, 3.277, 14.097], [4.976, 9.534, 21.886], [3.151, 0.302, 18.448], [-0.265, 8.788, 19.217], [-0.273, 5.549, 17.256], [8.46, 7.784, 19.202], [5.004, 2.365, 20.658], [1.474, 7.865, 23.026], [5.25, 9.827, 14.022], [6.765, 6.313, 19.609], [-0.278, 1.168, 20.744], [8.48, 6.958, 21.22], [8.471, 9.529, 21.9], [1.465, 7.784, 19.254], [0.018, 3.675, 12.068], [-0.279, 2.428, 18.255], [5.082, 9.296, 17.783], [-0.295, 1.61, 14.7], [2.526, 7.451, 11.818], [1.578, 9.149, 17.382], [2.684, 9.123, 11.244], [8.384, 6.815, 15.56], [4.762, 5.58, 14.752], [1.388, 5.457, 15.506], [0.999, 3.95, 17.811], [5.646, 7.296, 12.964], [8.978, 3.994, 18.068], [8.39, 3.899, 14.23], [7.582, 9.778, 13.116], [8.323, 9.397, 17.665], [3.72, 8.166, 15.844], [-0.218, 10.132, 14.861], [6.272, 8.907, 12.218], [5.303, 9.126, 15.765]]}, "run_times": ["melt and quench of 2 cells with the learned potential PET-MAD, 64 runs (164 atoms): 1,994 to 6,087 s each on 4 vCPUs (AMD EPYC, Intel Xeon).", "r²SCAN relaxation, 128 runs (164 atoms): 133 to 857 s each on 16 vCPUs (AMD EPYC, Intel Xeon).", "HSE06 single point, 4 runs (164 atoms): 592 to 781 s each on 16 vCPUs (AMD EPYC, Intel Xeon)."]}